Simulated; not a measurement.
{"formula": "Na2NbO3F", "space_group": "P4/nmm", "property": "effective masses", "method": {"name": "r²SCAN without spin–orbit coupling or phonons, as the bare bands' conductivity masses, averaged over each edge's carriers at 300 K", "program": "The DFT code and BoltzTraP2 26.3.1", "known_error": "In our tests against HSE06 with spin–orbit coupling, r²SCAN's mean masses were 8% off for the electrons of 12 semiconductors and 13% off for the holes of nine, which were mostly too light."}, "notes": ["A carrier's mass is the harmonic mean over directions.", "The distance to the next band is the least at one k-point, among the states within 0.1 eV of the edge.", "Values are capped at 50 mₑ. A heavier mass is only rough, and the interpolation's noise can make it far too light.", "The remaining notes are on the crystal's structure and ground state.", "The gap in r²SCAN is typically 20 to 30% too narrow, by our tests."], "values": {"electron_mass_mₑ": 0.47, "electron_masses_by_direction_mₑ": {"in the ab plane": 0.31, "along c": "over 50"}, "electron_density_of_states_mass_mₑ": 1.7, "effective_density_of_conduction_states_at_300_K_per_cm3": 5.4e+19, "conduction_bottom_at": "Γ", "distance_to_the_next_conduction_band_eV": 0.0, "hole_mass_mₑ": 1.6, "hole_masses_by_direction_mₑ": {"in the ab plane": 1.1, "along c": "over 50"}, "hole_density_of_states_mass_mₑ": 3.9, "effective_density_of_valence_states_at_300_K_per_cm3": 1.9e+20, "valence_top_at": "M", "distance_to_the_next_valence_band_eV": 0.0}, "structure": {"origin_choice": 2, "cell": {"a": 3.913, "c": 12.127}, "sites": [["Na", "2c", 0.25, 0.25, 0.0949], ["Na", "2c", 0.25, 0.25, 0.3977], ["Nb", "2c", 0.25, 0.25, 0.7583], ["O", "2c", 0.25, 0.25, 0.9083], ["O", "4f", 0.75, 0.25, 0.2614], ["F", "2c", 0.25, 0.25, 0.5784]], "relaxed_in": "r²SCAN", "starting_structure": "a calculated one from the Open Quantum Materials Database"}, "ground_state": {"method": "r²SCAN", "program": "dft", "energy_above_hull_meV_per_atom": 57, "magnetic_order": "none"}, "notes_on_the_results": {"notes": ["Electrons, whose edge lies at Γ: 0.31 mₑ in the ab plane and over 30000 along c, with a harmonic mean of 0.47. Their density-of-states mass, with all bands and valleys, is 1.67 mₑ. Two bands meet at the edge, to within 5 meV.", "Holes, whose edge lies at M: 1.09 mₑ in the ab plane and over 15000 along c, with a harmonic mean of 1.63. Their density-of-states mass, with all bands and valleys, is 3.89 mₑ. Two bands meet at the edge, to within 5 meV."]}, "run_times": {"this_property": ["r²SCAN single point with band energies, 2 runs (14 atoms, 50 k-points): 7 s (bands at 2 k-points) and 11 s (bands at 44 k-points) on 4 vCPUs (Intel Xeon).", "r²SCAN single point with band energies, 5 runs (14 atoms, 50 k-points): from 7 s (bands at 126 k-points) to 15 s (bands at 320 k-points) on 16 vCPUs, summing to 49 s.", "BoltzTraP2, band interpolation and Boltzmann transport (14 atoms, 4 bands, 377 irreducible k-points): 9 s on 4 vCPUs (AMD EPYC).", "Together these used 15 vCPU-minutes."]}}